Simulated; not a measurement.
{"formula": "RbK2NpS4", "space_group": "P2/m", "property": "band gap", "method": {"name": "HSE06, without phonons or spin–orbit coupling", "program": "dft", "known_error": "We have no test on such magnets, and in our tests on four magnetic dioxides of actinides HSE06 missed the measured gap by 0.3 eV on average."}, "notes": ["Whether the gap is direct is judged in the zone of the magnetic cell, which is twice as large as the crystal's primitive cell and folds its bands.", "Spin–orbit coupling, which is left out, splits a partly filled f shell, and may change this gap markedly.", "The remaining notes are on the crystal's structure and ground state.", "A partly filled 5f shell has several states in r²SCAN, and a calculation can end in one that is up to 0.1 eV per atom above the lowest, with another gap and another ranking of the magnetic orders.", "The ground state's moments on neptunium are the spins alone, without the orbital moments that spin–orbit coupling brings. The real moments on neptunium, and their order, may be quite different, or they may vanish.", "r²SCAN puts the filled 5f levels of neptunium too high and the empty ones too low, so the real gap may be much wider than r²SCAN's.", "r²SCAN+rVV10 can choose the wrong magnetic order, or give one to a crystal that really has none."], "structure": {"cell": {"a": 7.559, "b": 4.175, "c": 7.873, "beta": 110.36}, "sites": [["Rb", "1a", 0, 0, 0], ["K", "1e", 0.5, 0.5, 0], ["K", "1g", 0.5, 0, 0.5], ["Np", "1f", 0, 0.5, 0.5], ["S", "2m", 0.2082, 0, 0.7027], ["S", "2n", 0.2032, 0.5, 0.3092]], "relaxed_in": "r²SCAN+rVV10", "starting_structure": "a calculated one from the Alexandria database"}, "values": {"band_gap_eV": 1.56, "gap_type": "indirect", "least_direct_gap_eV": 1.75, "band_gap_with_spin_orbit_eV": null}, "ground_state": {"method": "r²SCAN+rVV10", "program": "dft", "energy_above_hull_meV_per_atom": 90, "band_gap_eV": 0.89, "band_gap_with_spin_orbit_eV": 0.77, "magnetic_order": "antiferromagnetic"}, "notes_on_the_results": {"notes": ["HSE06 with spin–orbit coupling isn't set up here for magnets. The change that the coupling makes in r²SCAN+rVV10 would leave a gap of 1.44 eV, but what it does to this partly filled shell there needn't hold in HSE06."]}, "run_times": {"this_property": ["HSE06 single point with band energies, 2 runs (16 atoms, 18 k-points, bands at 7 k-points, spin-polarised): 13 to 53 min each on 16 vCPUs (Intel Xeon).", "PBEsol+U single point, 2 runs (16 atoms, 6 k-points, spin-polarised): 8 to 37 s each on 4 vCPUs.", "PBEsol+U search for the lowest filling of the orbitals (16 atoms, 6 k-points, spin-polarised, light settings): 2.4 min on 4 vCPUs (AMD EPYC).", "Together these used 18 vCPU-hours."]}}